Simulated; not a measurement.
{"formula": "Sr2MgH6", "space_group": "P-3m1", "property": "point defect", "of": {"defect": "Cr on Mg's site"}, "method": {"name": "r²SCAN supercell at one k-point, searched from several starting structures in PBEsol, corrected for its size, and set against HSE06's band edges", "program": "VASP 6.6.1, with our DFT code for the band edges and the permittivity, and pydefect 0.10.1 for the correction", "known_error": "Twenty-nine levels of Ti to Cu, nearly all in tetrahedral semiconductors, were 0.2 eV from measured ones on average, but both in gaps of over 3.5 eV were 0.8 too high; formation energies were 0.5 eV off for Schottky and Frenkel pairs, nearly all in halides, and a like calculation of neutral oxygen vacancies was 0.8 eV off."}, "notes": ["Charges from +4 to −2 were calculated, in a supercell of 54 atoms whose images lie 9.5 Å apart. There, at one mean-value k-point, away from Γ, VASP relaxed 42 defect structures with PBEsol, and then, with r²SCAN, the best at each charge that the defect held. A relaxation stops, often at its first step in the second functional, once it is predicted to gain under 4 meV more in the first or 8 meV in the second, and that gain is counted. One that runs out of steps may have up to 50 meV left. The size correction (after Kumagai and Oba) uses a static permittivity of 11.9 to 17.2 by axis.", "The remaining notes are on the crystal's structure and ground state.", "The gap in r²SCAN is typically 20 to 30% too narrow, by our tests."], "caution": "Some of these results are doubtful; see the notes after them.", "structure": {"cell": {"a": 5.471, "c": 4.187}, "sites": [["Sr", "2d", "1/3", "2/3", 0.2636], ["Mg", "1a", 0, 0, 0], ["H", "6i", 0.1767, 0.8233, 0.7652]], "relaxed_in": "r²SCAN", "starting_structure": "a calculated one from the Materials Project"}, "values": {"host_band_gap_eV": 3.72, "stable_charges": [4, 1, 0, -1], "transition_levels": [{"charges": "+4/+1", "above_valence_band_eV": 1.12, "below_conduction_band_eV": 2.6}, {"charges": "+1/0", "above_valence_band_eV": 2.68, "below_conduction_band_eV": 1.04}, {"charges": "0/-1", "above_valence_band_eV": 3.25, "below_conduction_band_eV": 0.47}], "formation_energy_with_fermi_level_at_valence_band_top_eV": {"+4": -4.91, "+3": -3.51, "+2": -2.06, "+1": -1.54, "0": 1.14, "-1": 4.39, "-2": 8.89}, "formation_energy_with_fermi_level_in_mid_gap_eV": 0.32, "growth_for_these_energies": {"chemical_potentials_from_elements_at_0_K_eV": {"Cr": 0.0, "Mg": 0.0}, "in_equilibrium_with": ["elemental Cr", "elemental Mg", "solid SrH₂ from the Materials Project", "solid SrMgH₄ from the Materials Project"]}, "unpaired_electrons": {"+4": 0, "+1": 3, "0": null, "-1": 5}, "capture_of_a_carrier": {"charge_before": 4, "captures": "electron", "zero_phonon_line_eV": 2.32, "relaxation_energy_eV": 1.16, "mean_phonon_energy_meV": 63, "huang_rhys_factor": 18.3, "classical_barrier_to_nonradiative_capture_eV": 0.29, "emission_peak_if_radiative_eV": 1.16, "emission_width_at_300_K_eV": 0.7}}, "ground_state": {"method": "r²SCAN", "program": "our DFT code", "energy_above_hull_meV_per_atom": 5, "magnetic_order": "none"}, "notes_on_the_results": {"notes": ["Aligned by the mean electrostatic potential, HSE06's valence-band top lies 0.38 eV below r²SCAN's, and its conduction-band bottom 0.06 eV above r²SCAN's, whose gap is 3.28 eV with the supercell's settings. Unless it is said below, a deep level stays put while those edges move, so its depth changes by that edge's shift.", "The level (+4/+1) takes more than one electron at once (negative U), and there the charge +3 lies 0.28 eV higher and +2 lies 0.60 eV higher.", "At a charge of +4, it has 9 H at 1.58 to 1.66 Å, where Mg had 6 H at 1.94 Å, and lies 1.2 Å off the site, and 6 H atoms have moved 0.9 to 1.2 Å towards the defect's site. At a charge of +1, with three unpaired electrons and 95% of the atoms' spin on one Cr, it has 6 H at 1.74 Å, where Mg had 6 H at 1.94 Å. At a charge of 0, with four unpaired electrons and 94% of the atoms' spin on one Cr, it has 6 H at 1.78 to 1.92 Å, where Mg had 6 H at 1.94 Å. At a charge of −1, with five unpaired electrons and 92% of the atoms' spin on one Cr, it has 6 H at 1.95 Å, where Mg had 6 H at 1.94 Å.", "At a charge of +2 it or the atoms near it can rearrange, but the best such structure that was found misses being stable by 0.60 eV where it comes nearest: it has 8 H at 1.64 to 1.72 Å, where Mg had 6 H at 1.94 Å, and lies 0.9 Å off the site, and 3 H atoms have moved 1.0 to 1.1 Å towards the defect's site.", "By these energies the crystal can't form from H₂ at 1000 K and 1 bar (−0.71 eV for H), so, of the growths that its competing phases allow, the one that needs the least of that gas is taken, whether or not it is the best. These energies put the crystal 5 meV per atom above its competing phases of other formulas, which is within the functional's error, so it is taken as level with them, which narrows the chemical potentials' range or fixes them.", "At a charge of +4 the defect can capture an electron from the conduction-band bottom, which frees 2.32 eV. The atoms then move, by 3.4 amu^½ Å in mass-weighted distance, and give 1.16 eV to phonons, so the emission peaks at 1.16 eV. Of that relaxation, 0.21 eV is the correction for the cell's size, mostly for the ions' polarisation beyond it. The motion and its forces are only those within the cell. By the forces that set off that motion, the phonons' mean energy is 63 meV, and so the Huang–Rhys factor is 18. That makes the band 0.64 eV wide at half its height in the cold, and 0.70 eV at 300 K. The two states' parabolas cross 0.29 eV up, which is the classical barrier to capture without light. Any error in HSE06's gap passes into these energies. This capture is at the level (+4/+3), 1.40 eV above the valence-band top and 2.32 eV below the conduction-band bottom. That isn't among the levels above, since the state at a charge of +3 misses being stable by 0.28 eV where it comes nearest. In that state, with one unpaired electron and 87% of the atoms' spin on one Cr, it has 8 H at 1.59 to 1.71 Å, where Mg had 6 H at 1.94 Å, and lies 1.0 Å off the site, and 5 H atoms have moved 0.9 to 1.1 Å towards the defect's site. Stiff modes rule the phonons' mean energy, so the Huang–Rhys factor is a lower bound. This isn't the light of a transition within Cr's own d or f shells, which wasn't calculated. In our tests in GaN, this method's emission peaks were 0.15 to 0.9 eV too low.", "Where Cr has a partly filled d or f shell, its levels are less sure, since r²SCAN misplaces such a shell. The spin isn't settled, since with two unpaired electrons the charge of 0 lies only about 0.02 eV higher than with four.", "With the Fermi level less than 1.54 eV above the valence-band top its energy is below zero, so it would form until it had pushed the Fermi level back.", "The size correction reaches 2.3 eV, so the energy at a charge of +4 is less sure. Only the nearest neighbours are listed, so longer bonds may be left out. HSE06 often makes so wide a gap too narrow, by a few tenths of an eV or, in the widest, by over 2 eV, so levels may lie further from one edge or both than is given, and one just inside the true gap may be missed. The edges' error also passes into the formation energies of charged states, and of those with a shallow or localised carrier."]}, "run_times": {"this_property": ["Our DFT code, r²SCAN single point (9 atoms, 150 k-points): 7 s on 4 vCPUs (Intel Xeon).", "Our DFT code, HSE06 single point with band energies (9 atoms, 60 k-points, bands at 2 k-points): 7 s on 16 vCPUs (Intel Xeon).", "Our DFT code, r²SCAN single point with band energies (9 atoms, 189 k-points, bands at 4 k-points): 6 s on 4 vCPUs (Intel Xeon).", "Our DFT code, r²SCAN DFPT Γ-point phonons, permittivity and Born charges with their ground state (9 atoms, 150 k-points, further k-points of its own for the field's response): 10 s on 16 vCPUs (AMD EPYC).", "pydefect, finite-size charge corrections, 45 runs: 1 to 3 s each on 4 vCPUs, summing to 76 s.", "Its runs, timed or not, include those on the perfect crystal, and any on an element, but not those behind its hull of competing phases."]}}